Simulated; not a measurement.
{"formula": "Cu2Cr3GeS8", "space_group": "R-3m", "property": "lattice thermal conductivity", "of": {"temperature_K": 600}, "method": {"name": "the phonons' Boltzmann equation with three-phonon, four-phonon and isotope scattering but none by electrons or spins, and wave-like tunnelling between branches, on forces from r²SCAN", "program": "The DFT code, phono3py 4.13 and FourPhonon 1.3, with our own scripts for the force constants", "known_error": "In our test on six metals, against the lattice's part in published calculations that have the electrons' scattering, three came within 15% and three were about 2 to 4 times too high, and four carbides and nitrides that we checked for their high values were 4 to 9 times too high."}, "notes": ["The crystal is taken as perfectly ordered, and any mixing of its elements on one kind of site, as in a solid solution, would usually lower the conductivity, and greatly if their masses differ widely.", "The conductivity is a mean over directions, for the perfect lattice as it is at 0 K, whether or not that survives to this temperature.", "The force constants were fitted to the forces in 46 randomly displaced supercells, without the long-range forces of Born charges, which need a gap.", "The forces are those of the antiferromagnetic state that was calculated, at 0 K. Heat that the spins carry is left out, and so is their scattering of phonons. That scattering would lower the lattice's part, above all where the spins are disordered.", "In r²SCAN the crystal has no gap, or one of under 0.1 eV. Heat that electrons carry, which is most of a good metal's, is left out, and so is their scattering of phonons. In our test, InAs, InSb and black phosphorus, whose calculated gaps are under 0.1 eV, came within 13% of their measured conductivities. Cu, TiC and θ-TaN came within 15% of the lattice's part in published calculations that have that scattering, but W was 4 times as high. Al was about 2 to 3.5 times as high as published even without it. TiN, HfN, TaC and NbC, which were checked for their high values, were 4 to 9 times as high as published lattice parts.", "The strongest bonds set the cubic forces' share, which says little of a loosely held atom.", "The carriers' medians are weighted by the heat that each mode carries, and that of the free path needn't be the product of the other two. These medians follow whichever modes still carry the heat, so more scattering can raise them.", "Branches are counted from the lowest at each wavevector.", "The phonons' mesh has 729 wavevectors, and a listed mode's share of the heat is that of all its equivalent wavevectors together. The modes nearest Γ also stand for the longer waves that the mesh misses, so their shares, and those of the lowest frequencies, depend on the mesh.", "Tunnelling between branches is in the conductivity, and is left out of the shares of the heat and of the medians.", "An element's sites are numbered in the order in which the structure lists them.", "The heat capacity and the diffusivity too are the vibrations' alone.", "The supercells' electrons are smeared by 0.2 eV, which weakens any anomaly that comes from the Fermi surface.", "Wavevectors q are in the reciprocal axes of the conventional cell.", "The remaining notes are on the crystal's structure and ground state.", "Without a U, r²SCAN can turn an insulating sulfide or selenide with moments into a metal, as r²SCAN did GaV₄S₈ in our tests, though most such metals had no gap in HSE06 either.", "r²SCAN can give a metal moments that are too large, or that the real one lacks, and can choose the wrong order."], "caution": "Some of these results are doubtful; see the notes after them.", "values": {"conductivity_W_per_m_K": 5.9, "conductivity_by_axis_W_per_m_K": {"a": 6.0, "b": 6.0, "c": 5.8}, "isotopically_pure_conductivity_W_per_m_K": 6.0, "conductivity_in_100_nm_grains_W_per_m_K": 3.2, "conductivity_by_axis_within_one_100_nm_grain_W_per_m_K": {"a": 3.2, "b": 3.2, "c": 3.1}, "frequency_below_which_heat_is_carried_in_100_nm_grains_cm-1": {"50%": 66, "90%": 152}, "percent_of_heat_by_the_lowest_three_branches_in_100_nm_grains": 83, "lattice_thermal_diffusivity_mm2_per_s": 2.5, "isochoric_heat_capacity_MJ_per_m3_K": 2.33, "heat_carriers": {"median_free_path_nm": 92, "median_speed_km_per_s": 3.1, "median_lifetime_ps": 21, "percent_of_heat_capacity_that_carries_half_the_heat": 0.38}, "frequency_below_which_heat_is_carried_cm-1": {"50%": 46, "90%": 98}, "percent_of_heat_by_frequency_cm-1": {"0 to 20": 12, "20 to 40": 28, "40 to 60": 26, "60 to 80": 16, "80 to 100": 9, "100 to 120": 2, "120 to 140": 1, "140 to 160": 2, "over 160": 4}, "percent_of_heat_by_branch": {"1": 31, "2": 36, "3": 24, "4": 1, "5": 0, "6": 0, "7 to 42": 7}, "modes_that_carry_the_most_heat": [{"branch": 1, "at": "q = (1/9, 0, 0)", "equivalent_wavevectors": 6, "frequency_cm-1": 19, "speed_km_per_s": 3.1, "lifetime_ps": 190, "percent_of_heat": 7.9}, {"branch": 3, "at": "q = (1/9, 0, 0)", "equivalent_wavevectors": 6, "frequency_cm-1": 37, "speed_km_per_s": 5.9, "lifetime_ps": 53, "percent_of_heat": 7.9}, {"branch": 2, "at": "q = (1/9, 0, 0)", "equivalent_wavevectors": 6, "frequency_cm-1": 19, "speed_km_per_s": 3.2, "lifetime_ps": 93, "percent_of_heat": 4.0}, {"branch": 2, "at": "q = (1/9, 0, 1/3)", "equivalent_wavevectors": 6, "frequency_cm-1": 30, "speed_km_per_s": 3.4, "lifetime_ps": 84, "percent_of_heat": 3.8}, {"branch": 2, "at": "q = (0, 1/9, 1/3)", "equivalent_wavevectors": 6, "frequency_cm-1": 30, "speed_km_per_s": 3.3, "lifetime_ps": 86, "percent_of_heat": 3.7}, {"branch": 3, "at": "q = (0, 0, 1/3)", "equivalent_wavevectors": 2, "frequency_cm-1": 41, "speed_km_per_s": 6.3, "lifetime_ps": 49, "percent_of_heat": 3.3}, {"branch": 3, "at": "q = (1/9, 0, 1/3)", "equivalent_wavevectors": 6, "frequency_cm-1": 54, "speed_km_per_s": 5.9, "lifetime_ps": 19, "percent_of_heat": 2.6}, {"branch": 2, "at": "q = (1/9, 1/9, 1/3)", "equivalent_wavevectors": 12, "frequency_cm-1": 41, "speed_km_per_s": 3.1, "lifetime_ps": 41, "percent_of_heat": 2.5}], "heat_capacity_weighted_anharmonic_linewidth_percent_of_frequency": 2.8, "cubic_forces_at_classical_thermal_displacements_percent_of_harmonic": 25, "four_phonon_percent_of_heat_carrying_phonons_scattering": 11, "tunnelling_percent_of_conductivity": 5}, "structure": {"cell": {"a": 6.971, "c": 17.23}, "sites": [["Cu", "6c", 0, 0, 0.3728], ["Cr", "9d", 0.5, 0, 0.5], ["Ge", "3a", 0, 0, 0], ["S", "6c", 0, 0, 0.2417], ["S", "18h", 0.1578, 0.8422, 0.0867]], "relaxed_in": "r²SCAN", "starting_structure": "a guess, made by putting other elements into another crystal's structure, and relaxing or resizing it with learned potentials"}, "ground_state": {"method": "r²SCAN", "program": "dft", "energy_above_hull_meV_per_atom": 0, "magnetic_order": "antiferromagnetic"}, "notes_on_the_results": {"notes": ["Its phonons live so long that scattering by electrons, which is left out, may well dominate. So the conductivity may be several times too high, and fall too fast with temperature.", "The conductivity would be 12% higher without four-phonon scattering, and unchanged in the relaxation-time approximation.", "Our own correction for the longest sound waves, which phono3py's mesh samples poorly, gives 16% of the conductivity.", "The grains' walls are taken to scatter every phonon. The conductivity in grains includes 0.27 W/(m K) of tunnelling, which was calculated again with the walls' scattering added to the modes' widths. The values by axis within one grain include tunnelling.", "Tunnelling isn't calculated again for the mean values without four-phonon scattering and with one isotope of each element, but is held at 0.27 W/(m K).", "By the fitted force constants, the lowest optical mode at Γ is 113 cm⁻¹, moving the atoms mostly perpendicular to c, with 53% of its kinetic energy on Ge, 26% on Cr and 21% on S (11% on S2 and 10% on S1); and the lowest mode of the waves that double the cell, at q = (1/2, 0, 1/2), is 72 cm⁻¹, moving the atoms mostly perpendicular to c, with 36% of its kinetic energy on S (27% on S2), 26% on Ge, 20% on Cr and 18% on Cu. A mode can be low because its atoms are heavy, so these shares needn't show which atom is held most loosely.", "A separate calculation of its harmonic spectrum, by frozen waves, found no imaginary mode at its own wavevectors."]}, "run_times": {"this_property": ["Drawing of randomly displaced supercells: 1 s on 4 vCPUs (AMD EPYC).", "r²SCAN single point, 50 runs (spin-polarised): from 39 s (84 atoms, 2×2×2 k-mesh) to 4.6 min (140 atoms, 18 k-points) on 16 vCPUs (AMD EPYC), summing to 1.7 h.", "phono3py and FourPhonon, phonon Boltzmann transport with three-phonon scattering and randomly sampled four-phonon processes, after a fit of force constants to given forces (14 atoms, 729 three-phonon q-points): 4.4 min on 16 vCPUs (AMD EPYC).", "Together these used 28 vCPU-hours."]}}